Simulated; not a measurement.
{"formula": "Cs2PBr5", "space_group": "I4mm", "property": "spin–orbit splittings at the band edges", "method": {"name": "r²SCAN with spin–orbit coupling", "program": "dft", "known_error": "In our tests on 11 semiconductors with no atom heavier than tellurium, r²SCAN's split-off energies were typically 5% under the measured ones (in Carrier and Wei, arXiv:cond-mat/0403409), while its gaps are usually too narrow, and its spin splittings have had only one test against measurement (Sakano et al., arXiv:1205.3005)."}, "notes": ["The bands, and so the gap, were made self-consistent with spin–orbit coupling, with no atom moved.", "Coordinates of k are in the reciprocal axes of the conventional cell.", "The remaining notes are on the crystal's structure and ground state.", "The gap of a halide in r²SCAN+rVV10 is typically 25 to 35% too narrow, by our tests."], "values": {"r²SCAN_gap_without_the_coupling_eV": 2.54, "r²SCAN_gap_with_the_coupling_eV": 2.52, "valence_top_at": "zone-boundary point k = (0.5, 0.5, 0.5)", "conduction_bottom_at": "zone-boundary point k = (0.5, 0, 0.5)", "valence_spin_splitting_meV": 0, "conduction_spin_splitting_meV": 0, "conduction_spin_splitting_coefficient_α_eV_Å": "under 0.05"}, "structure": {"cell": {"a": 7.839, "c": 9.705}, "sites": [["Cs", "4b", 0, 0.5, 0], ["P", "2a", 0, 0, 0.234], ["Br", "2a", 0, 0, 0.001], ["Br", "8c", 0.2338, 0.2338, 0.2498]], "relaxed_in": "r²SCAN+rVV10", "starting_structure": "a calculated one from the Alexandria database"}, "ground_state": {"method": "r²SCAN+rVV10", "program": "dft", "energy_above_hull_meV_per_atom": 36, "magnetic_order": "none"}, "notes_on_the_results": {"notes": ["Without the coupling, neither edge is a threefold level that lies clear of the other bands, so no split-off energy is given.", "Spins at the valence edge: the band's two branches lie within 1 meV of each other. The edge is a valley away from the k-points at which time reversal makes them meet, so it has no linear coefficient. Of such points the band comes nearest to the edge at the zone-boundary point k = (0.5, 0.5, 0), 2.8 meV lower, near which its branches part by 2αk, with α of 0.11 eV Å across [0 0 1] and next to nothing along it.", "Spins at the conduction edge: the band's two branches lie within 1 meV of each other. Near the zone-boundary point k = (0.5, 0, 0.5) they have no splitting that is linear in k, or one with a coefficient under 0.05 eV Å. The fit gives about 0.037, which is too small to be resolved here."]}, "run_times": {"this_property": ["r²SCAN single point, 2 runs (8 atoms): 8 s (3×3×3 k-mesh) and 12 s (5×5×5 k-mesh) on 4 vCPUs (Intel Xeon).", "r²SCAN single point with band energies, 2 runs (8 atoms, 3×3×3 k-mesh): 17 s (bands at 28 k-points) and 21 s (bands at 39 k-points) on 4 vCPUs (Intel Xeon).", "r²SCAN+SOC single point with band energies (8 atoms, 3×3×3 k-mesh, with a search for the band edges over many further k-points): 23 s on 16 vCPUs (Intel Xeon).", "Together these used 10 vCPU-minutes."]}}